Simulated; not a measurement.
{"formula": "MoFe2ZnN", "space_group": "P4/mmm", "property": "relaxed structure and formation energy", "method": {"name": "r²SCAN", "program": "dft", "known_error": "On magnetic metals in our tests, it missed measured formation enthalpies by 0.08 eV per atom and volumes by 2% on average. Its competing phases and elements may have used any of our builds. Put on one zero, their energies agreed within 0.13 meV per atom in nine of ten, but about one magnetic run in fifty ended in another state."}, "notes": ["A learned potential took the relaxation's first steps, and DFT finished it. No distortion of lower symmetry was looked for, except any that an order of spins or orbitals brings, so the crystal may be unstable against one.", "The hull is built from a list of measured and predicted phases of these elements, in the same method. Most of those were relaxed by a learned potential and then loosely by DFT, which in a few left the potential's cell as it was.", "In our tests the cohesive energies of 22 transition metals missed by 0.4 eV per atom on average, and a compound carries its elements' errors in proportion.", "The states at the Fermi level are averaged over about 0.1 eV.", "Our list of phases has no other structure of this formula, so none was compared.", "r²SCAN can give a metal moments that are too large, or that the real one lacks, and can choose the wrong order.", "r²SCAN puts the magnetic metals Cr, Fe and Co too low in energy beside many of their compounds, so this crystal's energy above the hull may be too high."], "values": {"formation_energy_eV_per_atom": -0.096, "energy_above_hull_meV_per_atom": 137, "cohesive_energy_eV_per_atom": 4.34, "band_gap_eV": 0.0, "states_at_fermi_level_per_eV_per_atom": 0.53, "unenhanced_sommerfeld_coefficient_mJ_per_K2_per_mol_of_atoms": 1.24, "density_g_per_cm3": 8.0, "volume_Å3_per_atom": 11.91, "magnetic_order": "antiferromagnetic", "kind_of_order_is_decided_in_this_method": true, "net_moment_μB_per_formula_unit": 0.0, "dimensions_of_bonding": 3, "is_polar": false, "nearest_neighbours_Å": {"Fe–N": 1.91, "Mo–N": 2.03, "Mo–Zn": 2.71}, "neighbours": {"Mo": "2 N at 2.03 Å (180° apart), 4 Zn at 2.71 Å and 8 Fe at 2.79 Å", "Fe": "2 N at 1.91 Å (180° apart), 4 Fe at 2.71 Å, 4 Mo at 2.79 Å and 4 Zn at 2.79 Å", "Zn": "4 Mo at 2.71 Å and 8 Fe at 2.79 Å [cuboctahedron]", "N": "4 Fe at 1.91 Å and 2 Mo at 2.03 Å [NFe₄Mo₂ octahedron]"}, "shortest_distances_of_other_pairs_Å": {"Mo–Mo": 3.83, "Zn–Zn": 3.83}, "lowest_mixture_of_other_formulas": [{"formula": "Mo5N6", "space_group": "P6_3/mcm", "share_of_atoms": 0.367, "formation_energy_eV_per_atom": -0.595, "structure_is_by_analogy": true}, {"formula": "Fe", "share_of_atoms": 0.356}, {"formula": "Fe4Zn9", "space_group": "I-43m", "share_of_atoms": 0.144, "formation_energy_eV_per_atom": -0.031, "structure_is_from": "the Materials Project"}, {"formula": "MoZn3", "space_group": "Pm-3m", "share_of_atoms": 0.133, "formation_energy_eV_per_atom": -0.078, "structure_is_from": "OQMD"}], "energy_above_that_mixture_meV_per_atom": 137}, "structure": {"cell": {"a": 3.827, "c": 4.068}, "sites": [["Mo", "1a", 0, 0, 0], ["Fe", "2e", 0, 0.5, 0.5], ["Zn", "1c", 0.5, 0.5, 0], ["N", "1b", 0, 0, 0.5]], "relaxed_in": "r²SCAN", "before_relaxation": {"source": "a calculated one from the Alexandria database", "space_group": "P4/mmm", "cell": {"a": 3.842, "c": 4.089}, "sites": [["Mo", "1a", 0, 0, 0], ["Fe", "2e", 0, 0.5, 0.5], ["Zn", "1c", 0.5, 0.5, 0], ["N", "1b", 0, 0, 0.5]]}}, "notes_on_the_results": {"notes": ["The formation energy is relative to bcc Mo, ferromagnetic bcc Fe, hcp Zn and N₂ molecules.", "In its magnetic order, a distortion shifts atoms by up to 0.02 Å, which is averaged out in the structure that is given. Before that averaging, Fe has 2 N at 1.89 and 1.93 Å."]}, "run_times": {"relaxation_and_ground_state": ["The learned potential PET-OMat, first guess at the structure, which DFT may not use (5 atoms): 12 s on 4 vCPUs (AMD EPYC).", "r²SCAN single point, 16 runs: from 6 s (5 atoms, 700 k-points, light settings) to 43 s (10 atoms, 726 k-points, spin-polarised) on 4 vCPUs (AMD EPYC), summing to 4.0 min.", "r²SCAN single point, 7 runs (spin-polarised): from 10 s (20 atoms, 192 k-points, light settings) to 20 s (20 atoms, 384 k-points) on 16 vCPUs (AMD EPYC), summing to 1.7 min.", "r²SCAN relaxation (5 atoms, 588 k-points, spin-polarised, 7 steps): 19 s on 4 vCPUs (AMD EPYC).", "r²SCAN relaxation, 6 runs (spin-polarised): from 12 s (10 atoms, 294 k-points, 5 steps) to 29 s (20 atoms, 384 k-points, 4 steps) on 16 vCPUs (AMD EPYC), summing to 2.1 min.", "r²SCAN single point, 2 runs (10 atoms, spin-polarised, light settings): 23 s (384 k-points) and 1.8 min (300 k-points) on 4 vCPUs (AMD EPYC).", "r²SCAN single point with band energies (20 atoms, 384 k-points, bands at 94 k-points, spin-polarised): 34 s on 16 vCPUs (AMD EPYC).", "Together these used 96 vCPU-minutes."]}}